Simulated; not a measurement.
{"formula": "Pb5ZrTi4O15", "space_group": "Cmm2", "property": "self-trapping of a carrier as a small polaron", "of": {"carrier": "hole"}, "method": {"name": "r²SCAN supercell at one k-point, searched from several distortions in PBEsol, with the carrier's self-interaction avoided by taking its energy from an orbital of the distorted, neutral cell and its forces from a run with a twentieth of it, and corrected for the cell's size", "program": "VASP 6.6.1, with our DFT code for the permittivities, and pydefect 0.10.1 for the correction", "known_error": "In 34 cases in oxides and halides, of which only three were free holes, it agreed with measurement on whether a carrier traps itself."}, "notes": ["The values leave out spin–orbit coupling.", "The remaining notes are on the crystal's structure and ground state.", "The gap in r²SCAN is typically 20 to 30% too narrow, by our tests."], "values": {"trapping_energy_eV": 0.0}, "structure": {"cell": {"a": 5.526, "b": 27.645, "c": 4.381}, "sites": [["Pb", "2a", 0, 0, 0], ["Pb", "4e", 0, 0.2004, -0.0056], ["Pb", "4e", 0, 0.3974, 0.9962], ["Zr", "2b", 0, 0.5, 0.4433], ["Ti", "4e", 0, 0.1025, 0.4478], ["Ti", "4e", 0, 0.2991, 0.4461], ["O", "2b", 0, 0.5, 0.8924], ["O", "4c", 0.25, 0.25, 0.3507], ["O", "4e", 0, 0.103, 0.8459], ["O", "4e", 0, 0.2997, 0.8443], ["O", "8f", 0.2403, 0.0529, 0.3517], ["O", "8f", 0.2484, 0.3485, 0.3477]], "relaxed_in": "r²SCAN", "starting_structure": "a calculated one from the Materials Project"}, "ground_state": {"method": "r²SCAN", "program": "our DFT code", "energy_above_hull_meV_per_atom": 10, "magnetic_order": "none"}, "notes_on_the_results": {"notes": ["The supercell has 100 atoms, and its images lie 10.4 Å apart. In that cell, at one mean-value k-point, away from Γ, VASP relaxed six starting distortions with PBEsol, and then with r²SCAN the two lowest that stayed localised. In r²SCAN, at that k-point, the undistorted cell's highest filled orbital is 70% on O and 25% on Pb, counting only what lies within spheres about the atoms. The hole's level is the energy of the highest filled orbital of the distorted, neutral cell.", "A localised hole is only metastable, and costs 0.18 eV more than a free one at the valence-band top. So the trapping energy is given as 0. Its level lies 0.61 eV above that edge, and the distortion costs 0.79 eV.", "33% of its orbital is on one Pb, with 25% in all on three O nearby. The Pb's 4 bonds to O, of 2.50 Å, shorten by 0.15 Å. The Pb moves 0.21 Å relative to those neighbours.", "These energies already include pydefect's correction for the cell's small size, mostly for the ions' polarisation beyond it. It lowers the hole's energy by 0.25 eV and deepens its level by 0.49 eV, but those parts depend on the supercell, and only the totals belong to the crystal. The correction uses a high-frequency permittivity of 5.7 to 6.0 by axis, and a static permittivity of 19 to 84 by axis.", "A starting distortion around a single atom was calculated for O and Pb, and for no other element. A lower state may have been missed, since the starting structures covered two of the six sites of O and two of the three sites of Pb."]}, "run_times": {"this_property": ["Our DFT code, r²SCAN single point (25 atoms, 30 k-points): 22 s on 4 vCPUs (AMD EPYC).", "Our DFT code, r²SCAN DFPT Γ-point phonons, permittivity and Born charges with their ground state (25 atoms, 30 k-points, further k-points of its own for the field's response): 2.4 min on 16 vCPUs (AMD EPYC).", "Our DFT code, r²SCAN DFPT Γ-point phonons with their ground state (25 atoms, 100 k-points): 3.1 min on 16 vCPUs (AMD EPYC).", "pydefect, finite-size charge corrections, 8 runs: 3 to 15 s each on 4 vCPUs (AMD EPYC), summing to 80 s."]}}